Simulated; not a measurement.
{"formula": "Ti6VTe2", "space_group": "P-62m", "property": "optical response and colour of a metal", "method": {"name": "r²SCAN", "program": "dft", "known_error": "In our tests on 21 metals, its reflectance near 633 nm missed the measured one by 4 percentage points in the median, but by 19 to 28 in copper, TiN and AuAl₂, and in an earlier test by 38 in VN."}, "notes": ["The spectrum is that of independent particles, without local fields or spin–orbit coupling. The free electrons' damping isn't calculated, but taken as 0.1 eV. The transitions between bands are smeared by 0.1 eV, and their lifetimes, which would smooth peaks and dips, are left out.", "A reflectance is a flat surface's at normal incidence, and the colour is that of its mirror reflection in daylight. They and ε are means over polarisations. The film is free-standing and has that mean ε, and the sunlight is AM1.5G. The sphere is far smaller than the wavelength, and a value for a range is a mean over photon energy. The dip is the lowest clear local minimum from 390 to 750 nm, and its place is only rough.", "These are the figures of the magnetic order that is given, and can change much with that order. The plasma energy and colour can be far off if the moments are false.", "The lowest plasmon is taken as the first energy at which ε₁ rises through zero with an ε₂ under 2, or under 5 if that zero is sharp. The strongest peak of energy loss can lie far higher. Over 8 eV ε₁ often grazes zero, so the plasmon can be many eV wide, and another zero could have counted. Its energy hasn't been tested against measurement.", "The remaining notes are on the crystal's structure and ground state.", "r²SCAN can give a metal moments that are too large, or that the real one lacks, and can choose the wrong order."], "caution": "The crystal's structure or ground state is in some doubt; see the notes after the results.", "structure": {"cell": {"a": 7.273, "c": 3.535}, "sites": [["Ti", "3f", 0.3953, 0, 0], ["Ti", "3g", 0.7548, 0, 0.5], ["V", "1a", 0, 0, 0], ["Te", "2d", "1/3", "2/3", 0.5]], "relaxed_in": "r²SCAN", "starting_structure": "a calculated one from the Alexandria database"}, "values": {"unscreened_plasma_energy_of_free_electrons_eV": 1.67, "least_unscreened_plasma_energy_over_polarisations_eV": 1.35, "polarisation_of_plasmon_and_onset": "along c", "lowest_plasmon_eV": 18.13, "interband_onset_eV": null, "reflectance_percent": {"450 nm": 52, "550 nm": 50, "633 nm": 55, "650 nm": 56}, "permittivity_at_633_nm": {"ε1": 0.53, "ε2": 22}, "dip_in_reflectance": {"wavelength_nm": 540, "reflectance_percent": 50}, "interband_ε2": {"0.5 eV": 75, "0.75 eV": 58, "1 eV": 37, "1.25 eV": 34, "1.5 eV": 29, "2 eV": 22, "3 eV": 18, "5 eV": 8.0}, "colour_CIELAB": {"L*": 77, "a*": 3, "b*": 0, "C*": 3}, "sunlight_absorbed_by_an_opaque_piece_percent": 43, "daylight_through_a_10_nm_film_percent": 23, "width_of_hyperbolic_range_eV": 0.0, "absorption_of_a_small_sphere_in_water_um2_per_um3": {"400 to 700 nm": 13, "700 to 1350 nm": 4.4}, "mean_interband_ε2_from_800_to_2500_nm": 43}, "ground_state": {"method": "r²SCAN", "program": "dft", "energy_above_hull_meV_per_atom": 67, "magnetic_order": "ferromagnetic", "kind_of_order_is_decided_in_this_method": false}, "notes_on_the_results": {"notes": ["The free electrons' plasma energy is 1.67 eV (1.3 across c and 2.2 along c). The plasmon is given for light polarised along c, where the crystal conducts best. That polarisation's ε₁ first rises through zero at 0.16 eV, but with an ε₂ of 177 that is too damped to count as a plasmon. The lowest zero that is sharp, or has little loss, is the plasmon at 18.13 eV.", "For light polarised along c, the ε₂ of the transitions between bands is already over 1 at 0.3 eV, the lowest energy that is looked at, so no onset is given. A clear window, in which it stays under 1 just above the plasmon, is looked for only where the plasmon lies under 5 eV.", "At 633 nm, by axis, ε is −1.1 + 22i across c and 3.7 + 23i along c. Depending on the polarisation, it reflects 56% across c and 54% along c, a contrast of 2 points.", "The absorption of a small sphere of it in water has no strong, clear peak between 0.5 and 5 eV, but rises to 61 μm² per μm³ by 5 eV. The sphere's plasmon needs ε₁ near −3.5 and a small ε₂.", "From 2.62 eV to 3.00 eV, ε₁ is negative for one polarisation and positive for another, and that is the widest of several such stretches. But to count as hyperbolic it has to be larger in size than ε₂ in both, and no such range is 0.05 eV wide. Within that stretch it comes nearest at 2.84 eV, where ε is 1.6 + 18i across c and −2.4 + 19i along c.", "The remaining notes are on the crystal's structure and ground state.", "The magnetic order is undecided, since the lowest states are too close to rank with confidence."]}, "run_times": {"this_property": ["r²SCAN single point with independent-particle optics (9 atoms, 1,024 k-points, 144 bands, k·p interpolation between the k-points, spin-polarised): 3.6 min on 16 vCPUs (Intel Xeon)."]}}